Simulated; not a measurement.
{"formula": "Sc4Rh5Al", "space_group": "P4/mmm", "property": "optical response and colour of a metal", "method": {"name": "r²SCAN", "program": "dft", "known_error": "In our tests on 21 metals, its reflectance near 633 nm missed the measured one by 4 percentage points in the median, but by 19 to 28 in copper, TiN and AuAl₂, and in an earlier test by 38 in VN."}, "notes": ["The spectrum is that of independent particles, without local fields or spin–orbit coupling. The free electrons' damping isn't calculated, but taken as 0.1 eV. The transitions between bands are smeared by 0.1 eV, and their lifetimes, which would smooth peaks and dips, are left out.", "A reflectance is a flat surface's at normal incidence, and the colour is that of its mirror reflection in daylight. They and ε are means over polarisations. The film is free-standing and has that mean ε, and the sunlight is AM1.5G. The sphere is far smaller than the wavelength, and a value for a range is a mean over photon energy. The dip is the lowest clear local minimum from 390 to 750 nm, and its place is only rough.", "The lowest plasmon is taken as the first energy at which ε₁ rises through zero with an ε₂ under 2, or under 5 if that zero is sharp. The strongest peak of energy loss can lie far higher. Over 8 eV ε₁ often grazes zero, so the plasmon can be many eV wide, and another zero could have counted. Its energy hasn't been tested against measurement."], "values": {"unscreened_plasma_energy_of_free_electrons_eV": 2.69, "least_unscreened_plasma_energy_over_polarisations_eV": 2.53, "polarisation_of_plasmon_and_onset": "none, as they are those of the mean ε", "lowest_plasmon_eV": 11.38, "interband_onset_eV": null, "reflectance_percent": {"450 nm": 32, "550 nm": 45, "633 nm": 55, "650 nm": 56}, "permittivity_at_633_nm": {"ε1": -4.6, "ε2": 12}, "dip_in_reflectance": {"wavelength_nm": 420, "reflectance_percent": 30}, "interband_ε2": {"0.5 eV": 114, "0.75 eV": 70, "1 eV": 42, "1.25 eV": 25, "1.5 eV": 19, "2 eV": 12, "3 eV": 7.2, "5 eV": 14}, "plasmonic_quality_−ε1/ε2_at_633_nm": 0.37, "colour_CIELAB": {"L*": 74, "a*": 2, "b*": 16, "C*": 16}, "sunlight_absorbed_by_an_opaque_piece_percent": 42, "daylight_through_a_10_nm_film_percent": 40, "width_of_hyperbolic_range_eV": 0.0, "absorption_of_a_small_sphere_in_water_um2_per_um3": {"400 to 700 nm": 21, "700 to 1350 nm": 5.8}, "mean_interband_ε2_from_800_to_2500_nm": 48}, "structure": {"cell": {"a": 3.17, "c": 15.779}, "sites": [["Sc", "2g", 0, 0, 0.1027], ["Sc", "2g", 0, 0, 0.3076], ["Rh", "1c", 0.5, 0.5, 0], ["Rh", "2h", 0.5, 0.5, 0.2046], ["Rh", "2h", 0.5, 0.5, 0.4099], ["Al", "1b", 0, 0, 0.5]], "relaxed_in": "r²SCAN", "starting_structure": "a calculated one from the Alexandria database"}, "ground_state": {"method": "r²SCAN", "program": "dft", "energy_above_hull_meV_per_atom": 33, "magnetic_order": "none"}, "notes_on_the_results": {"notes": ["The free electrons' plasma energy is 2.69 eV (2.8 across c and 2.5 along c). The mean ε₁ first rises through zero at 2.48 eV, but with an ε₂ of 8.6 that is too damped to count as a plasmon. The lowest zero that is sharp, or has little loss, is the plasmon at 11.38 eV.", "Up to 8 eV, the mean ε₂ of the transitions between bands has a local peak of 21 at 4.6 eV. It is already over 1 at 0.3 eV, the lowest energy that is looked at, so no onset is given. A clear window, in which it stays under 1 just above the plasmon, is looked for only where the plasmon lies under 5 eV.", "Between 0.5 and 5 eV, a small sphere of it in water absorbs with its most prominent peak at 2.52 eV, where its cross-section for each volume is 27 μm² per μm³ and ε is 0.28 + 7.4i. By 5 eV that cross-section has risen further, to 38. The sphere's plasmon needs ε₁ near −3.5 and a small ε₂.", "From 0.3 eV, the lowest energy that is looked at, to 0.38 eV, ε₁ is negative for one polarisation and positive for another, and that is the widest of several such stretches. But to count as hyperbolic it has to be larger in size than ε₂ in both, and no such range is 0.05 eV wide. Within that stretch it comes nearest at 0.30 eV, where ε is −45 + 217i across c and 25 + 219i along c."]}, "run_times": {"this_property": ["r²SCAN single point with independent-particle optics (10 atoms, 392 k-points, 160 bands, k·p interpolation between the k-points): 2.0 min on 4 vCPUs (AMD EPYC)."]}}